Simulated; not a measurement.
{"material": "SrGaSn", "space_group": "P6_3/mmc (194)", "method": "Plane-wave PAW DFT in our DFT code, on a perfect, fully ordered crystal, which may really be disordered, or stable only at another pressure or temperature. The main method, r²SCAN, relaxed it at 0 K within its space group, and searched its primitive cell for a lower electronic or magnetic state. Its Fermi surface is in r²SCAN, PBEsol, LAK (the meta-GGA of Lebeda, Aschebrock and Kümmel), HSE06 and r²SCAN with spin–orbit coupling, all from that structure and any moments, with no further search. Spin–orbit coupling is left out unless it's named. The interpolated bands were cut into sheets at a row of energies, for a thermal mean at 295 K, and Chambers's formula was summed over the electrons' semiclassical orbits on them, without magnetic breakdown. Except in any section on phonons, the scattering isn't calculated. Every state is assumed to have either the same mean free path λ or the same relaxation time, whose size then cancels from the weak-field Hall coefficient. In r²SCAN with spin–orbit coupling the sheets are the program's coarser ones, since the run with the usual ones failed. The Hall tensors for assumed scattering in r²SCAN with spin–orbit coupling, at 295 K, and any bands' parts of them, come instead from further runs, in which our own code summed the weak-field limit of Chambers's formula over the sheets' triangles, with no orbits. Those sheets were cut at the usual accuracy, though in r²SCAN with spin–orbit coupling without the program's optional refinement.", "definitions": "The Hall tensor R is that of E = (R B) × J, and is negative for electrons. Its mean is a third of its trace. The Hall density is 1/|eR|, from that mean, and counts the carriers only for a single round pocket. ρλ is the resistivity times an equal path, and its mean is that of the mean conductivity. The Hall mobility is the size of the mean R over the mean resistivity, so in an anisotropic metal it mixes directions. It's left out where the anisotropy is extreme, or puts it above the mobility for every choice of axes. The ballistic conductance is per area of the named plane. x lies along a, y in the plane of a and b, and z at right angles to both.", "tests": "Our tests, as shares of a Hall tensor's largest component (or of 0.5e-10 m³/C, if that is more), for assumed scattering: in the main method, finer meshes and sheets moved about 4,000 metals' tensors at 0 K by a median 0.3%, about one in 100 by over 10%, and the worst by 56%. Our own sum over the triangles stands in for the orbits where the usual sheets failed, where ρλ differs over tenfold between directions, or where the tensors at 0 and 295 K lie very far apart. In PBEsol, VASP with BoltzTraP2 repeated 131 cells of up to 8 atoms within a median 2.5% for equal paths and 5% for equal times, though a tenth were over about 20% off, and the worst 73%. The finer settings moved the mean transverse magnetoresistance at 100 T nm by a median 0.3% of itself and up to 20%, where it's over 0.001%. HSE06's k-mesh is twice as coarse as the others', and neither it nor the phonons' meshes were tested.", "lab_check": "Our Hall coefficients missed their lab check, which was fixed beforehand for equal paths. In 15 nonmagnetic compounds at room temperature, two of them silicides and none an aluminide, the main method's differed from the measured ones by a median 59%, with one sign wrong, and 5 of 14 elements' signs were wrong too. For equal times the compounds' differed by 57%, with no sign wrong. With the phonons' own scattering they differed by 39%, with no sign wrong, in the 14 that gave a value. Most of the measurements are of films or were read off figures, and three doubtful ones were left out. Other studies of three of our worst misses, which we looked for only afterwards, differ from those used by up to tenfold and lie nearer to ours, so these figures may overstate our errors up to twofold.", "doubts": ["Some of these results are doubtful; see the notes after them."], "with_the_phonons'_scattering": "Its phonons weren't calculated, so its stability is unchecked too.", "Hall_coefficient_at_295_K_for_assumed_scattering_1e-10_m3_C": {"r²SCAN": {"equal_mean_free_paths": {"field along a": -26.4, "field along c": -4.03, "mean": -18.9}, "equal_relaxation_times": {"field along a": -6.93, "field along c": -0.31, "mean": -4.72}}, "PBEsol": {"equal_mean_free_paths": {"field along a": -18.4, "field along c": -33.4, "mean": -23.4}, "equal_relaxation_times": {"field along a": -4.16, "field along c": -52.9, "mean": -20.4}}, "LAK": {"equal_mean_free_paths": {"field along a": -31.2, "field along c": -3.1, "mean": -21.8}, "equal_relaxation_times": {"field along a": -4.8, "field along c": 13.9, "mean": 1.43}}, "HSE06": {"equal_mean_free_paths": {"field along a": -28.5, "field along c": -8.05, "mean": -21.7}, "equal_relaxation_times": {"field along a": -8.41, "field along c": 3.49, "mean": -4.45}}, "r²SCAN with spin–orbit coupling": {"equal_mean_free_paths": {"field along a": -27.0, "field along c": -3.1, "mean": -19.0}, "equal_relaxation_times": {"field along a": -8.41, "field along c": 2.01, "mean": -4.93}}}, "its_mean_for_equal_paths": {"sign": "All 5 methods with a value have it negative, though they share that assumption.", "range_across_methods_1e-10_m3_C": 4.5, "as_percent_of_their_mean_size": 21.0, "equal_times_give_the_opposite_sign_in": ["LAK"]}, "from_that_mean": {"r²SCAN": {"sign": "as of electrons", "Hall_density_1e22_per_cm3": 0.329, "Hall_density_per_atom": 0.0937, "Hall_mobility_for_each_nm_of_path_cm2_V_s": 2.77}, "PBEsol": {"sign": "as of electrons", "Hall_density_1e22_per_cm3": 0.267, "Hall_density_per_atom": 0.0759, "Hall_mobility_for_each_nm_of_path_cm2_V_s": 4.08}, "HSE06": {"sign": "as of electrons", "Hall_density_1e22_per_cm3": 0.288, "Hall_density_per_atom": 0.0819, "Hall_mobility_for_each_nm_of_path_cm2_V_s": 2.85}, "r²SCAN with spin–orbit coupling": {"sign": "as of electrons", "Hall_density_1e22_per_cm3": 0.328, "Hall_density_per_atom": 0.0933, "Hall_mobility_for_each_nm_of_path_cm2_V_s": 2.77}}, "by_band_in_r²SCAN_for_equal_paths": {"about": "The bands near the Fermi level, upwards in energy, but for those with next to no part. Two that a screw axis sticks together on a face of the zone count as one.", "bands": [{"percent_of_the_conductivity": 39.6, "part_of_the_mean_Hall_coefficient_1e-10_m3_C": 16.2}, {"percent_of_the_conductivity": 60.4, "part_of_the_mean_Hall_coefficient_1e-10_m3_C": -35.1}]}, "magnetoresistance": {"about": "The rise of the resistivity in a field, in % and to no finer than 0.001, for equal paths. It depends only on the field times the path. A mean is over fields and currents along x, y and z. These values have no lab check.", "transverse_mean": {"r²SCAN": {"100 T nm": 1.2, "1000 T nm": 62.0}, "PBEsol": {"100 T nm": 1.6, "1000 T nm": 62.0}, "LAK": {"100 T nm": 1.1, "1000 T nm": 65.0}, "HSE06": {"100 T nm": 1.0, "1000 T nm": 64.0}, "r²SCAN with spin–orbit coupling": {"100 T nm": 2.5, "1000 T nm": 56.0}}, "longitudinal_mean": {"r²SCAN": {"100 T nm": 0.26, "1000 T nm": 7.3}, "PBEsol": {"100 T nm": 0.27, "1000 T nm": 7.4}, "LAK": {"100 T nm": 0.21, "1000 T nm": 5.9}, "HSE06": {"100 T nm": 0.2, "1000 T nm": 5.3}, "r²SCAN with spin–orbit coupling": {"100 T nm": 0.27, "1000 T nm": 5.5}}, "in_r²SCAN_at_100_T_nm": {"field along x": {"current along x": 0.38, "current along y": 1.5, "current along z": 1.0}, "field along y": {"current along x": 1.5, "current along y": 0.39, "current along z": 1.0}, "field along z": {"current along x": 1.0, "current along y": 1.0, "current along z": 0.02}}}, "Fermi_surface": {"r²SCAN": {"rho_lambda_1e-16_ohm_m2": {"along a": 93.1, "along c": 44.8, "mean": 68.5}, "mean_speed_1e5_m_s": 5.29, "ballistic_conductance_1e15_S_m2": {"(0001)": 0.139, "(10-10)": 0.0878, "(11-20)": 0.0875, "(10-11)": 0.0922}}, "PBEsol": {"rho_lambda_1e-16_ohm_m2": {"along a": 73.7, "along c": 39.6, "mean": 57.3}, "mean_speed_1e5_m_s": 5.13, "ballistic_conductance_1e15_S_m2": {"(0001)": 0.158, "(10-10)": 0.108, "(11-20)": 0.108, "(10-11)": 0.113}}, "LAK": {"rho_lambda_1e-16_ohm_m2": {"along a": 105.0, "along c": 49.8, "mean": 76.8}, "mean_speed_1e5_m_s": 5.28, "ballistic_conductance_1e15_S_m2": {"(0001)": 0.125, "(10-10)": 0.0779, "(11-20)": 0.0775, "(10-11)": 0.0819}}, "HSE06": {"rho_lambda_1e-16_ohm_m2": {"along a": 103.0, "along c": 50.2, "mean": 76.1}, "mean_speed_1e5_m_s": 5.98, "ballistic_conductance_1e15_S_m2": {"(0001)": 0.125, "(10-10)": 0.0797, "(11-20)": 0.0792, "(10-11)": 0.0833}}, "r²SCAN with spin–orbit coupling": {"rho_lambda_1e-16_ohm_m2": {"along a": 92.9, "along c": 45.2, "mean": 68.7}, "mean_speed_1e5_m_s": 5.2, "ballistic_conductance_1e15_S_m2": {"(0001)": 0.138, "(10-10)": 0.0878, "(11-20)": 0.0873, "(10-11)": 0.0922}}}, "at_0_K": {"Hall_coefficient_1e-10_m3_C": {"r²SCAN": {"equal_mean_free_paths": {"field along a": -28.4, "field along c": -6.25, "mean": -21.0}, "equal_relaxation_times": {"field along a": -7.82, "field along c": 0.046, "mean": -5.2}}, "PBEsol": {"equal_mean_free_paths": {"field along a": -19.6, "field along c": -37.5, "mean": -25.6}, "equal_relaxation_times": {"field along a": -4.56, "field along c": -53.2, "mean": -20.8}}, "LAK": {"equal_mean_free_paths": {"field along a": -32.9, "field along c": -4.89, "mean": -23.6}, "equal_relaxation_times": {"field along a": -5.65, "field along c": 13.6, "mean": 0.779}}, "HSE06": {"equal_mean_free_paths": {"field along a": -29.3, "field along c": -8.85, "mean": -22.5}, "equal_relaxation_times": {"field along a": -8.97, "field along c": 3.15, "mean": -4.93}}, "r²SCAN with spin–orbit coupling": {"equal_mean_free_paths": {"field along a": -26.8, "field along c": -5.71, "mean": -19.8}, "equal_relaxation_times": {"field along a": -7.27, "field along c": 2.05, "mean": -4.16}}}, "largest_change_of_a_component_with_finer_meshes_and_sheets_in_r²SCAN": {"equal_mean_free_paths": {"1e-10_m3_C": 0.055, "percent_of_the_largest_component": 0.2}, "equal_relaxation_times": {"1e-10_m3_C": 0.086, "percent_of_the_largest_component": 1.1}}}, "copper_calculated_likewise": {"Hall_coefficient_at_295_K_1e-10_m3_C": {"with_the_phonons'_scattering": {"r²SCAN": -0.399, "PBEsol": -0.389, "RPBE": -0.477}, "equal_mean_free_paths": {"r²SCAN": -0.357, "PBEsol": -0.358, "LAK": -0.35, "HSE06": -0.375}, "equal_relaxation_times": {"r²SCAN": -0.452, "PBEsol": -0.453, "LAK": -0.444, "HSE06": -0.472}}, "transverse_magnetoresistance_at_100_T_nm_percent": {"r²SCAN": 0.027, "PBEsol": 0.027, "LAK": 0.027, "HSE06": 0.028}}, "structure_in_r²SCAN": {"conventional_cell": {"lengths_A": [4.5553, 4.5553, 18.9916], "angles_deg": [90.0, 90.0, 120.0]}, "primitive_vectors_A": [[4.5553, 0.0, 0.0], [-2.2776, 3.945, 0.0], [0.0, 0.0, 18.9916]], "fractional_sites": [["Sr", 0.0, 0.0, 0.0], ["Sr", 0.0, 0.0, 0.5], ["Sr", 0.0, 0.0, 0.25], ["Sr", 0.0, 0.0, 0.75], ["Ga", 0.3333, 0.6667, 0.1603], ["Ga", 0.6667, 0.3333, 0.6603], ["Ga", 0.6667, 0.3333, 0.8397], ["Ga", 0.3333, 0.6667, 0.3397], ["Sn", 0.3333, 0.6667, 0.6162], ["Sn", 0.6667, 0.3333, 0.1162], ["Sn", 0.6667, 0.3333, 0.3838], ["Sn", 0.3333, 0.6667, 0.8838]]}, "notes_on_the_results": {"doubts": ["In r²SCAN its ρλ differs 2.1-fold between directions, so a polycrystal's Hall coefficient can lie far from this mean."]}, "run_times": ["r²SCAN relaxation of the crystal, with a search for lower electronic states, in our DFT code (12 atoms): 103 s on 32 vCPUs (Intel Xeon).", "r²SCAN Fermi sheets at 295 K, with their orbits in a magnetic field, in our DFT code (12 atoms): 77 s on 16 vCPUs (Intel Xeon).", "r²SCAN Fermi sheets at 0 K, with their orbits in a magnetic field, in our DFT code, 2 runs (12 atoms): 22 to 87 s each on 16 vCPUs (Intel Xeon).", "PBEsol Fermi sheets at 295 K, with their orbits in a magnetic field, in our DFT code (12 atoms): 44 s on 16 vCPUs (AMD EPYC).", "PBEsol Fermi sheets at 0 K, with their orbits in a magnetic field, in our DFT code (12 atoms): 14 s on 16 vCPUs (AMD EPYC).", "LAK Fermi sheets at 295 K, with their orbits in a magnetic field, in our DFT code (12 atoms): 34 s on 16 vCPUs (Intel Xeon).", "LAK Fermi sheets at 0 K, with their orbits in a magnetic field, in our DFT code (12 atoms): 26 s on 16 vCPUs (AMD EPYC).", "HSE06 Fermi sheets at 295 K, with their orbits in a magnetic field, in our DFT code (12 atoms): 42 s on 16 vCPUs (AMD EPYC).", "HSE06 Fermi sheets at 0 K, with their orbits in a magnetic field, in our DFT code (12 atoms): 52 s on 16 vCPUs (Intel Xeon).", "Fermi sheets and their orbits in our DFT code, with no result as it ran out of memory: 634 s on 16 vCPUs (AMD EPYC 9755).", "r²SCAN with spin–orbit coupling Fermi sheets at 295 K, with their orbits in a magnetic field, in our DFT code (12 atoms): 53 s on 16 vCPUs (AMD EPYC).", "r²SCAN with spin–orbit coupling Fermi sheets at 0 K, with their orbits in a magnetic field, in our DFT code (12 atoms): 153 s on 16 vCPUs (Intel Xeon).", "r²SCAN with spin–orbit coupling Fermi sheets at 295 K, for the sum over their triangles, in our DFT code (12 atoms): 113 s on 16 vCPUs (AMD EPYC)."]}